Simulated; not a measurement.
{"formula": "LaY3Se6", "space_group": "P2_1/m", "property": "electric field gradients and quadrupole couplings", "method": {"name": "r²SCAN+rVV10", "program": "dft", "known_error": "In our tests on 74 crystals, 83 quadrupole couplings of various elements lay typically 10% from the measured ones, and within 25% four times in five, though small ones can be far off."}, "notes": ["The gradients are for atoms at rest. Vzz is the tensor's principal value of largest size. A coupling is the size of eQVzz/h, for the isotope's tabulated quadrupole moment Q (Stone, IAEA, INDC(NDS)-0833, 2021). A site's number counts its element's sites in the structure's order."], "caution": "Some of these results are doubtful; see the notes after them.", "values": {"sites": {"La": {"Vzz_1e21_V_per_m2": -3.04, "asymmetry": 0.62, "Vzz_axis": "at 82° to its shortest bond (to Se)", "isotope": "139La", "quadrupole_coupling_size_MHz": 15.1, "highest_NQR_line_MHz": 3.11}, "Y1": {"Vzz_1e21_V_per_m2": 2.19, "asymmetry": 0.54}, "Y2": {"Vzz_1e21_V_per_m2": -2.09, "asymmetry": 0.93}, "Y3": {"Vzz_1e21_V_per_m2": -3.27, "asymmetry": 0.1}, "Se1": {"Vzz_1e21_V_per_m2": -6.04, "asymmetry": 0.09}, "Se2": {"Vzz_1e21_V_per_m2": -1.5, "asymmetry": 0.91}, "Se3": {"Vzz_1e21_V_per_m2": 2.36, "asymmetry": 0.22}, "Se4": {"Vzz_1e21_V_per_m2": -4.18, "asymmetry": 0.33}, "Se5": {"Vzz_1e21_V_per_m2": -3.25, "asymmetry": 0.7}, "Se6": {"Vzz_1e21_V_per_m2": -6.42, "asymmetry": 0.07}}}, "structure": {"cell": {"a": 11.585, "b": 4.147, "c": 11.878, "beta": 109.15}, "sites": [["La", "2e", 0.0496, 0.25, 0.196], ["Y", "2e", 0.1597, 0.25, 0.5868], ["Y", "2e", 0.4422, 0.25, 0.3339], ["Y", "2e", 0.6799, 0.25, 1], ["Se", "2e", 0.1195, 0.25, 0.9646], ["Se", "2e", 0.3917, 0.25, 0.5567], ["Se", "2e", 0.4813, 0.25, 0.1141], ["Se", "2e", 0.7342, 0.25, 0.7712], ["Se", "2e", 0.8024, 0.25, 0.2501], ["Se", "2e", 0.9163, 0.25, 0.5931]], "relaxed_in": "r²SCAN+rVV10", "starting_structure": "a calculated one from the Alexandria database"}, "ground_state": {"method": "r²SCAN+rVV10", "program": "dft", "energy_above_hull_meV_per_atom": 0, "magnetic_order": "none"}, "notes_on_the_results": {"notes": ["Where the asymmetry is near 1, Vzz's sign and axis say little.", "The remaining notes are on the crystal's structure and ground state.", "At its size, the gap in r²SCAN+rVV10 is typically 20 to 40% too narrow, by our tests, and can be under half the real one."]}, "run_times": {"this_property": ["r²SCAN+rVV10 single point with electric field gradients (20 atoms, 84 k-points): 24 s on 16 vCPUs (AMD EPYC)."]}}